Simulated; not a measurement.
{"series": "A molecule breaks one of its bonds on a bare surface (the surface: bare rutile GeO₂(110))", "what_changes": "the etchant", "about": "These values are gathered from the members' own records, and the series may have further members that aren't given here. A pair of members is compared in the methods that have both. The methods disagree on it if two put it in opposite orders, each by more than any stated margin, and it's otherwise too close to tell if one is within that margin. Signs are counted likewise. A percentage is null where the mean size is within the margin. Agreement between methods doesn't show that they're right.", "quantities": [{"quantity": "the barrier from the lowest earlier minimum on the surface to the saddle, in eV"}, {"quantity": "the largest rise on the whole way from the reactants to the products, any desorption included, in eV"}, {"quantity": "the saddle's energy from the gas, in eV"}, {"quantity": "the adsorption energy, in eV", "methods_and_checks": ["Plane-wave PAW DFT on slabs in VASP 6.6.1, with no zero-point terms. A learned potential proposed the structures, r²SCAN+rVV10 converged them, and any other method is a single point on those. This sort of step hasn't been checked against measurements. Where 17 saddles from the same search were set against experiments, mostly for small molecules on silicon and metals, r²SCAN+rVV10's energy from the gas was off by 0.38 eV on average (70% of their mean size), and too low in 16. These checks, and any counts of repeated searches, are from calculations in our DFT code, another code. The quickest 26 of 28 steps that were searched afresh in both codes had the same sort of outcome, though in one a search found only a part of the path. Their r²SCAN+rVV10 barriers and other energies differed by a mean 0.018 eV (under 2%), and by at most 0.05 eV but for two reaction energies (0.13 and 0.28 eV), whose searches probably found different products. The other 2 weren't compared. RPBE has no dispersion term, so can put a state that dispersion binds, as it does a large adsorbed molecule, far too high. The methods' agreement is therefore also counted without it."], "members": [{"member": "Br₂", "note": "Its own record lists a doubt.", "r²SCAN+rVV10": -0.76, "HSE06-D3(BJ)": -0.74, "rev-vdW-DF2": -0.7, "RPBE": 0.08}, {"member": "CCl₄", "note": "Its own record lists a doubt.", "r²SCAN+rVV10": -0.69, "HSE06-D3(BJ)": -0.68, "rev-vdW-DF2": -0.59, "RPBE": 0.3}, {"member": "CF₃I", "note": "Its own record lists a doubt.", "r²SCAN+rVV10": -0.77, "HSE06-D3(BJ)": -0.76, "rev-vdW-DF2": -0.68, "RPBE": 0.14}, {"member": "CF₄", "note": "Its own record lists a doubt.", "r²SCAN+rVV10": -0.44, "HSE06-D3(BJ)": -0.29, "rev-vdW-DF2": -0.29, "RPBE": 0.23}, {"member": "CHF₃", "note": "Its own record lists a doubt. ", "r²SCAN+rVV10": -0.69, "HSE06-D3(BJ)": -0.49, "rev-vdW-DF2": -0.49, "RPBE": 0.18}, {"member": "CH₂F₂", "note": "Its own record lists a doubt.", "r²SCAN+rVV10": -0.85, "HSE06-D3(BJ)": -0.63, "rev-vdW-DF2": -0.63, "RPBE": 0.14}, {"member": "CH₃Cl", "note": "Its own record lists a doubt.", "r²SCAN+rVV10": -0.84, "HSE06-D3(BJ)": -0.78, "rev-vdW-DF2": -0.71, "RPBE": 0.04}, {"member": "CH₃F", "note": "Its own record lists a doubt.", "r²SCAN+rVV10": -0.86, "HSE06-D3(BJ)": -0.7, "rev-vdW-DF2": -0.66, "RPBE": 0.0}, {"member": "COF₂", "note": "Its own record lists a doubt.", "r²SCAN+rVV10": -0.86, "HSE06-D3(BJ)": -0.68, "rev-vdW-DF2": -0.62, "RPBE": 0.14}, {"member": "ClF₃", "note": "Its own record lists a doubt.", "r²SCAN+rVV10": -0.98, "HSE06-D3(BJ)": -0.79, "rev-vdW-DF2": -0.72, "RPBE": 0.1}, {"member": "Cl₂", "note": "Its own record lists a doubt.", "r²SCAN+rVV10": -0.6, "HSE06-D3(BJ)": -0.53, "rev-vdW-DF2": -0.53, "RPBE": 0.15}, {"member": "F₂", "note": "Its own record lists a doubt.", "r²SCAN+rVV10": -0.3, "HSE06-D3(BJ)": -0.12, "rev-vdW-DF2": -0.19, "RPBE": 0.16}, {"member": "NF₃", "note": "Its own record lists a doubt.", "r²SCAN+rVV10": -0.44, "HSE06-D3(BJ)": -0.2, "rev-vdW-DF2": -0.29, "RPBE": 0.27}, {"member": "PF₃", "note": "Its own record lists a doubt.", "r²SCAN+rVV10": -0.84, "HSE06-D3(BJ)": -0.76, "rev-vdW-DF2": -0.53, "RPBE": 0.23}, {"member": "SOCl₂", "note": "Its own record lists a doubt.", "r²SCAN+rVV10": -1.1, "HSE06-D3(BJ)": -1.08, "rev-vdW-DF2": -0.88, "RPBE": 0.33}], "agreement": {"margin": 0.03, "all methods but RPBE": {"on_each_member's_sign": {"agree": 15, "disagree": 0}, "on_each_pair's_order": {"agree": 72, "disagree": 14, "too_close_to_tell": 19}}, "all methods": {"on_each_member's_sign": {"agree": 0, "disagree": 14, "too_close_to_tell": 1}, "on_each_pair's_order": {"agree": 40, "disagree": 39, "too_close_to_tell": 26}}, "HSE06-D3(BJ) against r²SCAN+rVV10": {"on_each_member's_sign": {"agree": 15, "disagree": 0}, "on_each_pair's_order": {"agree": 76, "disagree": 8, "too_close_to_tell": 21}, "mean_difference": 0.119, "mean_absolute_difference_as_percent_of_the_mean_size": 16.2, "mean_absolute_difference_in_changes_between_members_as_percent_of_their_mean_size": 39.8}, "rev-vdW-DF2 against r²SCAN+rVV10": {"on_each_member's_sign": {"agree": 15, "disagree": 0}, "on_each_pair's_order": {"agree": 76, "disagree": 9, "too_close_to_tell": 20}, "mean_difference": 0.167, "mean_absolute_difference_as_percent_of_the_mean_size": 22.8, "mean_absolute_difference_in_changes_between_members_as_percent_of_their_mean_size": 36.1}, "RPBE against r²SCAN+rVV10": {"on_each_member's_sign": {"agree": 0, "disagree": 14, "too_close_to_tell": 1}, "on_each_pair's_order": {"agree": 50, "disagree": 27, "too_close_to_tell": 28}, "mean_difference": 0.901, "mean_absolute_difference_as_percent_of_the_mean_size": 122.6, "mean_absolute_difference_in_changes_between_members_as_percent_of_their_mean_size": 99.7}}}, {"quantity": "the reaction energy, in eV", "methods_and_checks": ["Plane-wave PAW DFT on slabs in VASP 6.6.1, with no zero-point terms. A learned potential proposed the structures, r²SCAN+rVV10 converged them, and any other method is a single point on those. This sort of step hasn't been checked against measurements. Where 17 saddles from the same search were set against experiments, mostly for small molecules on silicon and metals, r²SCAN+rVV10's energy from the gas was off by 0.38 eV on average (70% of their mean size), and too low in 16. These checks, and any counts of repeated searches, are from calculations in our DFT code, another code. The quickest 26 of 28 steps that were searched afresh in both codes had the same sort of outcome, though in one a search found only a part of the path. Their r²SCAN+rVV10 barriers and other energies differed by a mean 0.018 eV (under 2%), and by at most 0.05 eV but for two reaction energies (0.13 and 0.28 eV), whose searches probably found different products. The other 2 weren't compared. RPBE has no dispersion term, so can put a state that dispersion binds, as it does a large adsorbed molecule, far too high. The methods' agreement is therefore also counted without it. A member's note names its product. In a plain one just one of the gas's bonds has parted, no halogen has taken the site of one of the surface's anions, and no two of those have bonded. A product that has reacted further can lie far lower, and so doesn't compare with plain ones."], "members": [{"member": "Br₂", "note": "Its own record lists a doubt. Its path ends as Br (on 1 Ge) + Br (on 1 O). It's to the lowest product found, which is at another bond or site than the path. The path's own is -0.44 eV in r²SCAN+rVV10. The lowest product found is another form of Br (on 1 Ge) + Br (on 1 O).", "r²SCAN+rVV10": -0.49, "HSE06-D3(BJ)": -0.51, "rev-vdW-DF2": -0.31, "RPBE": 0.7}, {"member": "CCl₄", "note": "Its own record lists a doubt. Its path ends as CCl₂ (on 1 O) + 2 Cl (each on 1 Ge). That has reacted further, for -2.35 eV in r²SCAN+rVV10, and the value is to the lowest product found that hasn't. The lowest product found with no other bond of the gas parted is CCl₃ (on 1 O) + Cl (on 1 Ge).", "r²SCAN+rVV10": -1.71, "HSE06-D3(BJ)": -1.74, "rev-vdW-DF2": -1.42, "RPBE": -0.09}, {"member": "CF₃I", "note": "Its own record lists a doubt. Its path ends as CF₃ (on 1 O) + I (on 1 Ge).", "r²SCAN+rVV10": -1.9, "HSE06-D3(BJ)": -1.92, "rev-vdW-DF2": -1.56, "RPBE": -0.36}, {"member": "CF₄", "note": "Its own record lists a doubt. Its path ends as CF₃ (on 1 O) + F (on 1 Ge).", "r²SCAN+rVV10": -1.56, "HSE06-D3(BJ)": -1.35, "rev-vdW-DF2": -1.24, "RPBE": -0.37}, {"member": "CHF₃", "note": "Its own record lists a doubt. Its path ends as CHF₂ (on 1 O) + F (on 1 Ge). It's to the lowest product found, which is at another bond or site than the path. The lowest product found with no other bond of the gas parted is another form of CHF₂ (on 1 O) + F (on 1 Ge).", "r²SCAN+rVV10": -1.75, "HSE06-D3(BJ)": -1.57, "rev-vdW-DF2": -1.42, "RPBE": -0.56}, {"member": "CH₂F₂", "note": "Its own record lists a doubt. Its path ends as CH₂F (on 1 O) + F (on 1 Ge).", "r²SCAN+rVV10": -2.03, "HSE06-D3(BJ)": -1.87, "rev-vdW-DF2": -1.71, "RPBE": -0.87}, {"member": "CH₃Cl", "note": "Its own record lists a doubt. Its path ends as CH₃ (on 1 O) + Cl (on 1 Ge).", "r²SCAN+rVV10": -1.64, "HSE06-D3(BJ)": -1.61, "rev-vdW-DF2": -1.41, "RPBE": -0.45}, {"member": "CH₃F", "note": "Its own record lists a doubt. Its path ends as CH₃ (on 1 O) + F (on 1 Ge).", "r²SCAN+rVV10": -2.03, "HSE06-D3(BJ)": -1.91, "rev-vdW-DF2": -1.73, "RPBE": -0.95}, {"member": "COF₂", "note": "Its own record lists a doubt. Its path ends as COF (on 1 O) + F (on 1 Ge). It's to the lowest product found, which is at another bond or site than the path. The path's own is -1.66 eV in r²SCAN+rVV10. The lowest product found with no other bond of the gas parted is COF (on 1 Ge and 1 O) + F (on 1 Ge).", "r²SCAN+rVV10": -1.99, "HSE06-D3(BJ)": -1.81, "rev-vdW-DF2": -1.62, "RPBE": -0.64}, {"member": "ClF₃", "note": "Its own record lists a doubt. Its path ends as ClF₂ (on 1 O) + F (on 1 Ge). The product's ClF₂ is bent, at 90°, so its energy may not compare closely with a straight one's.", "r²SCAN+rVV10": -2.09, "HSE06-D3(BJ)": -1.87, "rev-vdW-DF2": -1.79, "RPBE": -0.91}, {"member": "Cl₂", "note": "Its own record lists a doubt. Its path ends as Cl (on 1 Ge) + Cl (on 1 O). It's to the lowest product found, which is at another bond or site than the path. The path's own is -0.74 eV in r²SCAN+rVV10. The lowest product found is another form of Cl (on 1 Ge) + Cl (on 1 O).", "r²SCAN+rVV10": -0.76, "HSE06-D3(BJ)": -0.7, "rev-vdW-DF2": -0.53, "RPBE": 0.37}, {"member": "F₂", "note": "Its own record lists a doubt. Its path ends as F (on 1 Ge) + F (on 1 O). It's to the lowest product found, which is at another bond or site than the path. The path's own is -2.56 eV in r²SCAN+rVV10. The lowest product found is another form of F (on 1 Ge) + F (on 1 O).", "r²SCAN+rVV10": -2.66, "HSE06-D3(BJ)": -2.43, "rev-vdW-DF2": -2.34, "RPBE": -1.71}, {"member": "NF₃", "note": "Its own record lists a doubt. Its path ends as F (on 1 Ge) + NF₂ (on 1 O). It's to the lowest product found, which is at another bond or site than the path. The path's own is -1.84 eV in r²SCAN+rVV10. The lowest product found with no other bond of the gas parted is another form of F (on 1 Ge) + NF₂ (on 1 O).", "r²SCAN+rVV10": -1.92, "HSE06-D3(BJ)": -1.72, "rev-vdW-DF2": -1.59, "RPBE": -0.74}, {"member": "PF₃", "note": "Its own record lists a doubt. Its path ends as F (on 1 Ge) + PF₂ (on 1 O).", "r²SCAN+rVV10": -1.51, "HSE06-D3(BJ)": -1.43, "rev-vdW-DF2": -1.21, "RPBE": -0.34}, {"member": "SF₄", "note": "Its own record lists a doubt. Its path ends as F (on 1 Ge) + SF₃ (on 1 O).", "r²SCAN+rVV10": -1.8, "HSE06-D3(BJ)": -1.61, "rev-vdW-DF2": -1.48, "RPBE": -0.51}, {"member": "SOCl₂", "note": "Its own record lists a doubt. Its path ends as Cl (on 1 Ge) + SOCl (on 1 Ge and 1 O). It's to the lowest product found, which is at another bond or site than the path. The path's own is -1.74 eV in r²SCAN+rVV10. The lowest product found with no other bond of the gas parted is another form of Cl (on 1 Ge) + SOCl (on 1 Ge and 1 O).", "r²SCAN+rVV10": -2.0, "HSE06-D3(BJ)": -1.99, "rev-vdW-DF2": -1.61, "RPBE": -0.22}], "agreement": {"margin": 0.03, "all methods but RPBE": {"on_each_member's_sign": {"agree": 16, "disagree": 0}, "on_each_pair's_order": {"agree": 99, "disagree": 11, "too_close_to_tell": 10}}, "all methods": {"on_each_member's_sign": {"agree": 14, "disagree": 2}, "on_each_pair's_order": {"agree": 85, "disagree": 28, "too_close_to_tell": 7}}, "HSE06-D3(BJ) against r²SCAN+rVV10": {"on_each_member's_sign": {"agree": 16, "disagree": 0}, "on_each_pair's_order": {"agree": 102, "disagree": 9, "too_close_to_tell": 9}, "mean_difference": 0.112, "mean_absolute_difference_as_percent_of_the_mean_size": 7.0, "mean_absolute_difference_in_changes_between_members_as_percent_of_their_mean_size": 20.7}, "rev-vdW-DF2 against r²SCAN+rVV10": {"on_each_member's_sign": {"agree": 16, "disagree": 0}, "on_each_pair's_order": {"agree": 109, "disagree": 0, "too_close_to_tell": 11}, "mean_difference": 0.304, "mean_absolute_difference_as_percent_of_the_mean_size": 17.5, "mean_absolute_difference_in_changes_between_members_as_percent_of_their_mean_size": 10.7}, "RPBE against r²SCAN+rVV10": {"on_each_member's_sign": {"agree": 14, "disagree": 2}, "on_each_pair's_order": {"agree": 96, "disagree": 16, "too_close_to_tell": 8}, "mean_difference": 1.26, "mean_absolute_difference_as_percent_of_the_mean_size": 72.5, "mean_absolute_difference_in_changes_between_members_as_percent_of_their_mean_size": 41.4}}}]}